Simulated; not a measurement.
{"formula": "Lu2Mo2C3", "space_group": "C2/m", "property": "orbital make-up of the electronic states", "method": {"name": "r²SCAN, with Löwdin's projections of the states", "program": "our DFT code", "known_error": "In our tests on 61 crystals, our DFT code and VASP agreed within 0.05 eV on a centre and 1 point on a share nine times in ten, but another choice of orbitals often changes a share by 10 to 60% of itself, and typically moves a centre by 0.1 eV, or by 0.3 for an early metal's d and 0.7 for a metal's p."}, "notes": ["Our DFT code projects the states on free atoms' orbitals, made orthogonal by Löwdin's method, and our own script averages over energy, so counts and shares are approximate.", "A shell's centre is the mean energy of the middle 80% of its filled states, over all its element's atoms, and its marks are the means around their 10% and 90% points. Its count includes its share of the bonds, so a formally empty shell has one too.", "Energies are from the Fermi level, and states are counted down to −12 eV, or −17 for Lu 5d, Mo 4d and C 2p. A shell may have gaps between its marks, so its centre is a mean and needn't be a level. Weight in a distant band can pull a mark far out, and the centre too.", "Densities of states are of both spins, and are converged to about 5%, except beside narrow peaks and in dips. Those at the Fermi level are averaged over about 0.1 eV, so beside a steep edge they take in its tail.", "The rest of the states lies in shells that aren't named, such as most elements' outer s, or in no orbital, as between the atoms. Most metals' empty p shells aren't projected on, so their neighbours' counts and shares take in part of that weight.", "The d shell of Lu is wide enough to take in part of the neighbours' states, so its weight in the filled states and at the Fermi level can be too high.", "r²SCAN puts Lu's filled 4f levels too high, so their centre is too shallow.", "These states are calculated without spin–orbit coupling, which would split Lu 4f."], "caution": "The crystal's structure or ground state is in some doubt; see the notes after the results.", "values": {"filled_shells": {"Lu 5d": {"electrons_per_atom": 2.1, "centre_eV": null, "lower_mark_eV": null, "upper_mark_eV": -0.6}, "Lu 4f": {"electrons_per_atom": 14.0, "centre_eV": -4.28, "lower_mark_eV": -4.4, "upper_mark_eV": -4.1}, "Mo 4d": {"electrons_per_atom": 5.0, "centre_eV": -3.43, "lower_mark_eV": null, "upper_mark_eV": -0.8}, "C 2p": {"electrons_per_atom": 3.2, "centre_eV": -3.84, "lower_mark_eV": -5.6, "upper_mark_eV": -1.7}}, "states_at_the_fermi_level_per_eV_per_atom": 0.29, "mean_states_per_eV_per_atom_in_ranges_from_the_fermi_level": {"−1.5 to 0 eV": 0.47, "−0.3 to 0 eV": 0.35, "0 to 0.3 eV": 0.24, "0 to 1.5 eV": 0.38}, "shares_at_the_fermi_level_percent": {"Mo 4d": 52, "Lu 5d": 26, "C 2p": 17, "Lu 4f": 1, "the rest": 4}, "states_at_the_fermi_level_per_eV_per_atom_of_its_element": {"Lu 5d": 0.27, "Lu 4f": 0.007, "Mo 4d": 0.53, "C 2p": 0.12}}, "structure": {"cell": {"a": 11.206, "b": 3.328, "c": 5.576, "beta": 109.27}, "sites": [["Lu", "4i", 0.3841, 0, 0.6822], ["Mo", "4i", 0.1476, 0, 0.8667], ["C", "2a", 0, 0, 0], ["C", "4i", 0.2697, 0, 0.2476]], "relaxed_in": "r²SCAN", "starting_structure": "a calculated one from the Materials Project"}, "ground_state": {"method": "r²SCAN", "program": "our DFT code", "energy_above_hull_meV_per_atom": 44, "magnetic_order": "none"}, "notes_on_the_results": {"notes": ["Part of Lu 5d lies far down, among the s bands, which pull its lower mark down to −10.3 eV, and can pull its centre too, which comes out at −3.41 eV, so neither is given as a value.", "Part of Mo 4d lies far down, among the s bands, which pull its lower mark down to −8.0 eV, so that isn't given as a value.", "Within 1.5 eV of the Fermi level the density of states, per eV and atom and averaged over about 0.1 eV, is highest (0.77) at −1.30 eV. It stays above half of that from −1.83 to −0.63 eV, which reaches beyond those 1.5 eV. Within 1.5 eV of the Fermi level it is lowest (0.21) at +0.15 eV.", "The remaining notes are on the crystal's structure and ground state.", "The crystal lies 44 meV per atom above another structure of this formula, one built by analogy with a form of Tb₂Mo₂C₃, in space group C2/m too but with its atoms arranged differently."]}, "run_times": {"this_property": ["Our DFT code, r²SCAN single point with density of states (7 atoms, 847 k-points, 5,733-point k-mesh for the density of states): 39 s on 16 vCPUs (AMD EPYC)."]}}